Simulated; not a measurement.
{"formula": "Ni3Rh3Pt2", "space_group": "Pmmm", "property": "orbital make-up of the electronic states", "method": {"name": "r²SCAN, with Löwdin's projections of the states", "program": "our DFT code", "known_error": "In our tests on 61 crystals, our DFT code and VASP agreed within 0.05 eV on a centre and 1 point on a share nine times in ten, but another choice of orbitals often changes a share by 10 to 60% of itself, and typically moves a centre by 0.1 eV, or by 0.3 for an early metal's d and 0.7 for a metal's p."}, "notes": ["Our DFT code projects the states on free atoms' orbitals, made orthogonal by Löwdin's method, and our own script averages over energy, so counts and shares are approximate.", "A shell's centre is the mean energy of the middle 80% of its filled states, over all its element's atoms, and its marks are the means around their 10% and 90% points. Its count includes its share of the bonds, so a formally empty shell has one too.", "Energies are from the Fermi level, and states are counted down to −12 eV. A shell may have gaps between its marks, so its centre is a mean and needn't be a level. Weight in a distant band can pull a mark far out, and the centre too.", "Densities of states are of both spins, and are converged to about 5%, except beside narrow peaks and in dips. Those at the Fermi level are averaged over about 0.1 eV, so beside a steep edge they take in its tail.", "The rest of the states lies in shells that aren't named, such as most elements' outer s, or in no orbital, as between the atoms. Most metals' empty p shells aren't projected on, so their neighbours' counts and shares take in part of that weight.", "These states are calculated without spin–orbit coupling, which would split Pt 5d.", "The remaining notes are on the crystal's structure and ground state.", "The magnetic orders were compared without spin–orbit coupling, which is strong on Rh, and can change which is lowest.", "r²SCAN can give a metal moments that are too large, or that the real one lacks, and can choose the wrong order."], "structure": {"cell": {"a": 3.689, "b": 3.761, "c": 7.602}, "sites": [["Ni", "1a", 0, 0, 0], ["Ni", "2r", 0, 0.5, 0.2487], ["Rh", "1c", 0, 0, 0.5], ["Rh", "1f", 0.5, 0.5, 0], ["Rh", "1h", 0.5, 0.5, 0.5], ["Pt", "2s", 0.5, 0, 0.2432]], "relaxed_in": "r²SCAN", "starting_structure": "a calculated one from the Alexandria database"}, "values": {"filled_shells": {"Ni 3d": {"electrons_per_atom": 8.7, "centre_eV": -2.17, "lower_mark_eV": -4.3, "upper_mark_eV": -0.7}, "Rh 4d": {"electrons_per_atom": 8.3, "centre_eV": -2.91, "lower_mark_eV": -5.6, "upper_mark_eV": -0.6}, "Pt 5d": {"electrons_per_atom": 8.9, "centre_eV": -3.87, "lower_mark_eV": -5.8, "upper_mark_eV": -1.0}}, "states_at_the_fermi_level_per_eV_per_atom": 1.04, "mean_states_per_eV_per_atom_in_ranges_from_the_fermi_level": {"−1.5 to 0 eV": 1.57, "−0.3 to 0 eV": 1.18, "0 to 0.3 eV": 1.04, "0 to 1.5 eV": 0.79}, "shares_at_the_fermi_level_percent": {"Rh 4d": 40, "Ni 3d": 36, "Pt 5d": 16, "the rest": 7}, "states_at_the_fermi_level_per_eV_per_atom_of_its_element": {"Ni 3d": 1.02, "Rh 4d": 1.11, "Pt 5d": 0.69}}, "ground_state": {"method": "r²SCAN", "program": "our DFT code", "energy_above_hull_meV_per_atom": 35, "magnetic_order": "ferromagnetic"}, "notes_on_the_results": {"notes": ["Within 1.5 eV of the Fermi level the density of states, per eV and atom and averaged over about 0.1 eV, is highest (1.99) at −1.25 eV. Within 1.5 eV of the Fermi level it is lowest (0.32) at the upper end of that range."]}, "run_times": {"this_property": ["Our DFT code, r²SCAN single point with density of states (8 atoms, 500 k-points, 2,916-point k-mesh for the density of states, spin-polarised): 68 s on 16 vCPUs (AMD EPYC)."]}}